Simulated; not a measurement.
{"film": "amorphous In–Ga–Zn oxide (In:Ga:Zn = 1:1:4)", "defect": "two H in an oxygen vacancy", "method": "Plane-wave PAW DFT in VASP 6.6.1, with the potentials In_d, Ga_d_GW, Zn, O and H, at 450 eV, in a periodic amorphous cell of about 72 metal atoms, made self-consistent at the one k-point (¼, ¼, ¼). Each run begins with a rough one in PBEsol, which in a charged cell gives a BRMIX warning, as it starts from neutral atoms. Every run is a single point at a structure that r²SCAN relaxed in our DFT code, in a cell that a learned potential had quenched. A defect's structure is a minimum from a search about one site. It needn't be the lowest there, nor its charge the stable one. The cell has one defect for about 100 O, and a uniform background cancels any charge. Its O are matched to the perfect film's by the least movement, which also names any vacant site, and a distance from the defect is from the nearest of that site and its H. r²SCAN and LAK are meta-GGAs, and HSE06 is a screened hybrid. A shift is a core electron's binding energy, as XPS sees it, less its element's mean in the perfect cell. An initial-state shift has no hole, and is that of the depth of r²SCAN's 1s level, for the metals too. A shift with the hole comes from the cost in total energy of taking an electron from one atom's O 1s, In 3d, Ga 2p or Zn 2p shell and out of the cell, while the valence electrons relax, without spin, and the atoms and the other core electrons are held. That cost less the 1s level's depth is set against its mean over eight O, or two atoms of that metal, drawn at random from the perfect cell, and the difference is added to the initial-state shift. A defect's cell is aligned with the perfect one on the levels of the half of the atoms that lie furthest from the defect. The atoms described are any hydroxyl's O, the nearest metal to any H on metal and, where electrons are trapped, the nearby metal or pair of metals whose spheres gain most s electrons in r²SCAN. Beside an H, those must also match the metals that hold the electrons in our DFT code. If that leaves no O or no metal, the most changed one is added, which is that within 4 Å whose 1s level the defect moves most, up or down. In, Ga and Zn count as bonded to O within 2.65, 2.35 and 2.5 Å, and to H within 2.45, 2.2 and 2.25, and H to O within 1.3. Sites with no such form, which can be most of them, give no value. Two sites that lead to one form count once, and a quantity is over those that have it in all its methods.", "film's_making": "The film is modelled by 6 cubic, periodic and stoichiometric cells of 156 atoms, with no surface and no hydrogen of their own. A learned potential cooled each from a melt, at 10 K/ps from 1,900 to 700 K, at no pressure. 2 more of this film's cells were dropped for beginning to crystallise. r²SCAN relaxed the cells to zero pressure, though a cube keeps a shear stress of about 1 GPa, and aged them: it put a vacancy (neutral, and +2) or a proton at each O, or a hydride beside each metal atom, relaxed, undid that and relaxed again, and kept any form that was over 0.04 eV lower with no O–O or metal–metal bond. A wider search can still find lower ones. A sputtered or ALD film isn't made so, and its structure may differ.", "known_errors": "An initial-state shift can have the wrong sign beside a defect: in our first 450 or so defects, r²SCAN's hole added 0.4 to 1.0 eV at a hydroxyl, and took 0.3 to 1.0 eV from a metal with trapped electrons, 0.2 ± 0.1 from a hydride's metal and 0.1 ± 0.2 from an O beside a vacancy. Beside a charged defect that was alone, with no free carriers, the shifts would be roughly 0.2 eV higher for each positive charge and lower for each negative one, which can be 100% of them, and that isn't added. The few drawn atoms leave the zero of the shifts with a hole unsure by about 0.04 eV, or 8% of a shift of 0.5 eV. In five defects' cells, a cutoff of 600 eV or four k-points moved r²SCAN's shifts by at most 0.01 eV, or 2% of their mean size. Between gases, such shifts were within about 5% of those of PySCF with all electrons, though each metal had only two or three gases. No larger cell was tried, and no second code has repeated a film.", "lab_check": "Against hydroxyls' measured O 1s shifts in eight crystalline hydroxides and oxyhydroxides, r²SCAN's were 14% (0.16 eV) off on average, mostly too small, which passes our bar of 25%. LAK's and HSE06's were 12% off. In amorphous InGaZnO₄, ZnGa₂O₄ and ZnAl₂O₄, seven separations of O 1s from a metal's line, less the same in that metal's own oxide, were 92% (0.23 eV) off in r²SCAN, which misses that bar, though the sources themselves scatter by 0.1 to 0.3 eV. The shifts of metal–metal bonds in GaSe and InSe had the right sign and were 33% too small, but are too few for a test. No shift at a vacancy or a hydride was checked.", "summary_of": "XPS shifts", "density_g/cm³": 5.7, "cells": 6, "the Ga 2p shift of the nearest metal to an H on metal at charge 0, with the hole, in eV": {"values": 4, "how_many_of_those_are_of_a_form_that": {"leaves a lasting rearrangement of the film": 2}, "mean": {"r²SCAN": 0.18, "LAK": 0.18, "HSE06": 0.2}, "standard_deviation": {"r²SCAN": 0.25, "LAK": 0.26, "HSE06": 0.28}, "least": {"r²SCAN": -0.14, "LAK": -0.15, "HSE06": -0.14}, "most": {"r²SCAN": 0.44, "LAK": 0.43, "HSE06": 0.5}}, "the O 1s shift of a hydroxyl's O at charge +2, with the hole, in eV": {"values": 6, "how_many_of_those_are_of_a_form_that": {"relaxes to another structure in HSE06": 1}, "mean": {"r²SCAN": 1.42, "LAK": 1.56, "HSE06": 1.45}, "standard_deviation": {"r²SCAN": 0.46, "LAK": 0.46, "HSE06": 0.49}, "least": {"r²SCAN": 0.85, "LAK": 0.99, "HSE06": 0.86}, "most": {"r²SCAN": 1.93, "LAK": 2.07, "HSE06": 1.99}}, "the O 1s shift of the most changed O within 4 Å at charge 0, with the hole, in eV": {"values": 6, "how_many_of_those_are_of_a_form_that": {"leaves a lasting rearrangement of the film": 2}, "mean": {"r²SCAN": 0.08, "LAK": 0.09, "HSE06": 0.09}, "standard_deviation": {"r²SCAN": 0.38, "LAK": 0.38, "HSE06": 0.39}, "least": {"r²SCAN": -0.41, "LAK": -0.41, "HSE06": -0.39}, "most": {"r²SCAN": 0.6, "LAK": 0.62, "HSE06": 0.63}}, "the Zn 2p shift of the nearest metal to an H on metal at charge 0, with the hole, in eV": {"values": 7, "how_many_of_those_are_of_a_form_that": {"leaves a lasting rearrangement of the film": 2}, "mean": {"r²SCAN": 0.23, "LAK": 0.22, "HSE06": 0.22}, "standard_deviation": {"r²SCAN": 0.24, "LAK": 0.25, "HSE06": 0.25}, "least": {"r²SCAN": -0.18, "LAK": -0.22, "HSE06": -0.21}, "most": {"r²SCAN": 0.48, "LAK": 0.46, "HSE06": 0.48}}, "the change from the perfect film in the mean initial-state shift of the O other than a hydroxyl's within 4 Å of the defect at charge +2, in eV": {"values": 6, "how_many_of_those_are_of_a_form_that": {"relaxes to another structure in HSE06": 1}, "mean": {"r²SCAN": 0.15}, "standard_deviation": {"r²SCAN": 0.05}, "least": {"r²SCAN": 0.05}, "most": {"r²SCAN": 0.19}}, "the change from the perfect film in the mean initial-state shift of the O within 4 Å of the defect at charge 0, in eV": {"values": 6, "how_many_of_those_are_of_a_form_that": {"leaves a lasting rearrangement of the film": 2}, "mean": {"r²SCAN": 0.03}, "standard_deviation": {"r²SCAN": 0.06}, "least": {"r²SCAN": -0.06}, "most": {"r²SCAN": 0.11}}, "the change from the perfect film in the number of the cell's O other than a hydroxyl's with an initial-state shift of over +0.8 eV at charge +2": {"values": 6, "how_many_of_those_are_of_a_form_that": {"relaxes to another structure in HSE06": 1}, "mean": {"r²SCAN": 0.83}, "standard_deviation": {"r²SCAN": 1.33}, "least": {"r²SCAN": -1.0}, "most": {"r²SCAN": 3.0}}, "the change from the perfect film in the number of the cell's O with an initial-state shift of over +0.8 eV at charge 0": {"values": 6, "how_many_of_those_are_of_a_form_that": {"leaves a lasting rearrangement of the film": 2}, "mean": {"r²SCAN": 0.17}, "standard_deviation": {"r²SCAN": 0.75}, "least": {"r²SCAN": -1.0}, "most": {"r²SCAN": 1.0}}}